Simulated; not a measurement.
{"formula": "V3CrCo12", "space_group": "P4/mmm", "property": "relaxed structure and formation energy", "method": {"name": "r²SCAN", "program": "dft", "known_error": "On magnetic metals in our tests, it missed measured formation enthalpies by 0.08 eV per atom and volumes by 2% on average. Its competing phases and elements may have used any of our builds. Put on one zero, their energies agreed within 0.13 meV per atom in nine of ten, but about one magnetic run in fifty ended in another state."}, "notes": ["A learned potential took the relaxation's first steps, and DFT finished it. No distortion of lower symmetry was looked for, except any that an order of spins or orbitals brings, so the crystal may be unstable against one.", "The hull is built from a list of measured and predicted phases of these elements, in the same method. Most of those were relaxed by a learned potential and then loosely by DFT, which in a few left the potential's cell as it was.", "In our tests the cohesive energies of 22 transition metals missed by 0.4 eV per atom on average, and a compound carries its elements' errors in proportion.", "The states at the Fermi level are averaged over about 0.1 eV.", "A label such as V1 counts that element's sites, in the structure's order.", "The formation energy is relative to bcc V, antiferromagnetic bcc Cr and ferromagnetic fcc Co (lower in r²SCAN than its usual form).", "Our list of phases has no other structure of this formula, so none was compared.", "r²SCAN puts the magnetic metals Cr, Fe and Co too low in energy beside many of their compounds, so one that has been made can seem unstable, most of all where that element is among its competing phases. In our tests, the formation energies of CoSb, Co₂P, Zr₂Co, HfCo₂, FeGe, FeSi and Cr₃Si lay about 0.1 to 0.2 eV per atom above measured ones, but those of Pt's alloys with Cr or Fe (CrPt₃, FePt, FePt₃ and Fe₃Pt) lay about as far below.", "r²SCAN can give a metal moments that are too large, or that the real one lacks, and can choose the wrong order."], "values": {"formation_energy_eV_per_atom": 0.02, "energy_above_hull_meV_per_atom": 79, "cohesive_energy_eV_per_atom": 4.62, "band_gap_eV": 0.0, "states_at_fermi_level_per_eV_per_atom": 0.7, "unenhanced_sommerfeld_coefficient_mJ_per_K2_per_mol_of_atoms": 1.64, "density_g_per_cm3": 8.7, "volume_Å3_per_atom": 10.87, "magnetic_order": "ferrimagnetic", "kind_of_order_is_decided_in_this_method": true, "net_moment_μB_per_formula_unit": 6.38, "dimensions_of_bonding": 3, "is_polar": false, "nearest_neighbours_Å": {"V–Co": 2.47, "Co–Co": 2.48, "Cr–Co": 2.48}, "neighbours": {"V1 and V2": "12 Co at 2.47 to 2.51 Å [cuboctahedron]", "Cr": "12 Co (8 at 2.48 and 4 at 2.49 Å) [cuboctahedron]", "Co1, Co3 and Co4": "8 Co at 2.48 to 2.49 Å and 4 V at 2.47 to 2.49 Å [cuboctahedron]", "Co2": "8 Co at 2.48 Å and 4 Cr at 2.49 Å [cuboctahedron]", "Co5": "2 Cr at 2.48 Å, 8 Co (2 at 2.48 and 6 at 2.49 Å) and 2 V at 2.51 Å [cuboctahedron]"}, "shortest_distances_of_other_pairs_Å": {"V–V": 3.49, "Cr–Cr": 3.52, "V–Cr": 3.54}, "lowest_mixture_of_other_formulas": [{"formula": "Co", "share_of_atoms": 0.562}, {"formula": "VCo", "space_group": "Pm-3m", "share_of_atoms": 0.375, "formation_energy_eV_per_atom": -0.155, "structure_is_from": "the Materials Project"}, {"formula": "Cr", "share_of_atoms": 0.062}], "energy_above_that_mixture_meV_per_atom": 79}, "structure": {"cell": {"a": 3.519, "c": 14.052}, "sites": [["V", "1a", 0, 0, 0], ["V", "2g", 0, 0, 0.2484], ["Cr", "1b", 0, 0, 0.5], ["Co", "1c", 0.5, 0.5, 0], ["Co", "1d", 0.5, 0.5, 0.5], ["Co", "2h", 0.5, 0.5, 0.2498], ["Co", "4i", 0, 0.5, 0.1247], ["Co", "4i", 0, 0.5, 0.3755]], "relaxed_in": "r²SCAN", "before_relaxation": {"source": "a calculated one from the Alexandria database", "space_group": "P4/mmm", "cell": {"a": 3.506, "c": 14.019}, "sites": [["V", "1a", 0, 0, 0], ["V", "2g", 0, 0, 0.2496], ["Cr", "1b", 0, 0, 0.5], ["Co", "1c", 0.5, 0.5, 0], ["Co", "1d", 0.5, 0.5, 0.5], ["Co", "2h", 0.5, 0.5, 0.2517], ["Co", "4i", 0, 0.5, 0.1259], ["Co", "4i", 0, 0.5, 0.3784]]}}, "notes_on_the_results": {"notes": ["The relaxed crystal is itself among the listed phases, one from Alexandria."]}, "run_times": {"relaxation_and_ground_state": ["The learned potential PET-OMat, first guess at the structure, which DFT may not use (16 atoms): 7 s on 4 vCPUs (Intel Xeon).", "r²SCAN single point (16 atoms, 50 k-points, spin-polarised): 3.0 min on 4 vCPUs (AMD EPYC).", "r²SCAN single point, 2 runs (16 atoms, 256 k-points, spin-polarised, light settings): 2.8 to 3.0 min each on 16 vCPUs (AMD EPYC).", "r²SCAN relaxation, 2 runs (16 atoms, 256 k-points, spin-polarised): 33 s (5 steps) and 58 s (8 steps) on 16 vCPUs (AMD EPYC).", "r²SCAN single point, 45 runs (16 atoms, 256 k-points, light settings): from 17 s to 2.6 min (spin-polarised) on 4 vCPUs, summing to 47 min.", "r²SCAN single point, 33 runs (spin-polarised): from 20 s (16 atoms, 256 k-points, light settings) to 2.0 min (32 atoms, 128 k-points, light settings) on 16 vCPUs, summing to 28 min.", "r²SCAN single point, with its SCF unconverged, 2 runs (16 atoms, 256 k-points, spin-polarised, light settings): 6.5 to 10 min each on 4 vCPUs.", "r²SCAN single point with band energies (16 atoms, 1,176 k-points, bands at 141 k-points, spin-polarised): 50 s on 16 vCPUs (AMD EPYC).", "Together these used 14 vCPU-hours."]}}